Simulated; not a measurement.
{"formula": "YPdAsO", "space_group": "P4/nmm", "property": "electric field gradients and quadrupole couplings", "method": {"name": "r²SCAN", "program": "dft", "known_error": "In our tests on 74 crystals, 83 quadrupole couplings of various elements lay typically 10% from the measured ones, and within 25% four times in five, though small ones can be far off."}, "notes": ["The gradients are for atoms at rest. Vzz is the tensor's principal value of largest size. A coupling is the size of eQVzz/h, for the isotope's tabulated quadrupole moment Q (Stone, IAEA, INDC(NDS)-0833, 2021)."], "caution": "Some of these results are doubtful; see the notes after them.", "structure": {"origin_choice": 2, "cell": {"a": 4.081, "c": 8.064}, "sites": [["Y", "2c", 0.25, 0.25, 0.3733], ["Pd", "2a", 0.75, 0.25, 0], ["As", "2c", 0.25, 0.25, 0.8258], ["O", "2b", 0.75, 0.25, 0.5]], "relaxed_in": "r²SCAN", "starting_structure": "a calculated one from the Open Quantum Materials Database"}, "values": {"sites": {"Y": {"Vzz_1e21_V_per_m2": 9.16, "asymmetry": 0.0}, "Pd": {"Vzz_1e21_V_per_m2": null}, "As": {"Vzz_1e21_V_per_m2": 2.26, "asymmetry": 0.0, "Vzz_axis": "along c", "isotope": "75As", "quadrupole_coupling_size_MHz": 17.0, "highest_NQR_line_MHz": 8.52}, "O": {"Vzz_1e21_V_per_m2": 0.32, "asymmetry": 0.0, "isotope": "17O", "quadrupole_coupling_size_MHz": 0.198, "highest_NQR_line_MHz": 0.059}}}, "ground_state": {"method": "r²SCAN", "program": "dft", "energy_above_hull_meV_per_atom": 77, "magnetic_order": "none"}, "notes_on_the_results": {"notes": ["In 10²¹ V/m², Vzz comes out as +5.87 (asymmetry 0.00) at Pd. That isn't given as a value, since it's what is left of large parts that cancel, on which our codes have disagreed.", "At As, a coarser mesh of k-points changes the gradient by 6%.", "By Löwdin's projections, As's p orbital along the axis of Vzz holds 1.18 electrons, and the two across it 1.27 each on average. These counts move charge from anions to cations, so they compare only between sites with like neighbours, and to about 0.03 electron. In our tests an imbalance of under 0.2 electron followed the gradient poorly.", "At Y and O, a coarser mesh of k-points may change the gradient by up to a quarter, or by 0.04 × 10²¹ V/m² where it is small."]}, "run_times": {"this_property": ["r²SCAN single point with electric field gradients (8 atoms, 2,744 k-points): 11 s on 16 vCPUs (AMD EPYC).", "r²SCAN single point with electric field gradients (8 atoms, 1,352 k-points): 23 s on 4 vCPUs (Intel Xeon).", "r²SCAN single point (8 atoms, 648 k-points): 21 s on 4 vCPUs (Intel Xeon).", "Together these used 5.9 vCPU-minutes."]}}